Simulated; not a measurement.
{"formula": "MgCo5(P2O7)4", "space_group": "P-1", "property": "Bader charges", "method": {"name": "r²SCAN+U (U = 2.3 eV on Co), with Bader's analysis of the density", "program": "our DFT code", "known_error": "In our tests on over 100 crystals, our DFT code's and VASP's mean charges of an element differed by 0.01 e in the median, and by about 0.3 e at most, in perchlorates, where our DFT code's match a calculation with all the electrons."}, "notes": ["Sites are numbered by element in the order of the structure's list, and are given only where an element's atoms differ by 0.05 e or more.", "A Bader charge is not an oxidation state: in a salt it's usually smaller, and in an alloy it also counts how the atoms share the space.", "Our own script averages the atoms' charges, and gives any maximum of the density on a bond between two like atoms of a non-metal or metalloid to those atoms.", "The remaining notes are on the crystal's structure and ground state.", "In our tests on oxides, the gap in r²SCAN with a U missed measured ones by 0.5 eV on average, and was about as often too wide as too narrow.", "r²SCAN+U can choose the wrong magnetic order, or give one to a crystal that really has none."], "structure": {"cell": {"a": 7.196, "b": 7.896, "c": 9.986, "alpha": 71.89, "beta": 89.13, "gamma": 86.81}, "sites": [["Mg", "1a", 0, 0, 0], ["Co", "1b", 0, 0, 0.5], ["Co", "2i", 0.2356, 0.3487, 0.4385], ["Co", "2i", 0.2701, 0.3735, 0.8983], ["P", "2i", 0.007, 0.2702, 0.1912], ["P", "2i", 0.2321, 0.049, 0.7538], ["P", "2i", 0.3087, 0.6876, 0.1966], ["P", "2i", 0.3378, 0.7046, 0.4839], ["O", "2i", 0.0652, 0.9113, 0.8251], ["O", "2i", 0.0936, 0.2072, 0.3409], ["O", "2i", 0.1595, 0.6044, 0.8159], ["O", "2i", 0.1479, 0.1473, 0.6039], ["O", "2i", 0.1491, 0.3234, 0.077], ["O", "2i", 0.198, 0.1658, 0.8512], ["O", "2i", 0.2136, 0.8638, 0.4874], ["O", "2i", 0.1796, 0.5374, 0.2676], ["O", "2i", 0.2049, 0.85, 0.107], ["O", "2i", 0.2429, 0.528, 0.5382], ["O", "2i", 0.4043, 0.7312, 0.3276], ["O", "2i", 0.411, 0.9521, 0.7565], ["O", "2i", 0.4838, 0.2939, 0.4345], ["O", "2i", 0.471, 0.6227, 0.1238]], "relaxed_in": "r²SCAN+U (U = 2.3 eV on Co)", "starting_structure": "a calculated one from the Materials Project"}, "values": {"mean_charges_e": {"Mg": 1.79, "Co": 1.77, "P": 3.88, "O": -1.49}, "charges_of_unlike_sites_e": {"Co1": 1.85, "Co2": 1.82, "Co3": 1.69, "P1": 3.9, "P2": 3.82, "P3": 3.9, "P4": 3.9, "O1": -1.63, "O2": -1.45, "O3": -1.47, "O4": -1.46, "O5": -1.49, "O6": -1.53, "O7": -1.42, "O8": -1.45, "O9": -1.58, "O10": -1.46, "O11": -1.6, "O12": -1.47, "O13": -1.37, "O14": -1.47}, "mean_basin_volumes_Å3": {"Mg": 4.8, "Co": 9.5, "P": 2.9, "O": 16.1}}, "ground_state": {"method": "r²SCAN+U", "program": "our DFT code", "energy_above_hull_meV_per_atom": 100, "magnetic_order": "antiferromagnetic", "kind_of_order_is_decided_in_this_method": false}, "notes_on_the_results": {"notes": ["The basins leave out 2% of the cell, where the density is under 0.001 electrons per bohr³."]}, "run_times": {"this_property": ["Our DFT code, r²SCAN+U single point with Bader charges (84 atoms, 48 k-points, spin-polarised): 6.1 min on 32 vCPUs (Intel Xeon)."]}}